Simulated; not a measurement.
{"formula": "MnGeS4", "space_group": "C2/m", "property": "band gap and magnetic moments under pressure", "method": {"name": "r²SCAN+rVV10, from cells of slightly less and more volume with the shape and atoms relaxed, at 0 K", "program": "dft", "known_error": "In our tests of r²SCAN on nine mostly stiff crystals without moments, the gap's dE/d ln V was on average 1.0 eV from the measured one and its dE/dP 7 meV per GPa, though a soft crystal's error per GPa can be many times that, and those tests say nothing of a magnet's slopes."}, "notes": ["Its molecules, chains or layers are only weakly bound to one another, so the modulus, and any slope per GPa, is rough.", "The remaining notes are on the crystal's structure and ground state.", "Without a U, the gap in r²SCAN+rVV10 of a compound with moments on an open d shell can be several times too narrow.", "r²SCAN+rVV10 can choose the wrong magnetic order, or give one to a crystal that really has none."], "values": {"gap_slope_with_pressure_meV_per_GPa": -164, "gap_slope_with_log_volume_eV": 4.5, "least_direct_gap_slope_with_log_volume_eV": 5.16, "log_moment_slope_with_log_volume": 0.22, "hydrostatic_bulk_modulus_GPa": 27.3}, "structure": {"cell": {"a": 12.874, "b": 3.387, "c": 5.877, "beta": 116.56}, "sites": [["Mn", "2a", 0, 0, 0], ["Ge", "2d", 0, 0.5, 0.5], ["S", "4i", 0.1171, 0, 0.4422], ["S", "4i", 0.3849, 0, 0.0488]], "relaxed_in": "r²SCAN+rVV10", "starting_structure": "a calculated one from the Alexandria database"}, "ground_state": {"method": "r²SCAN+rVV10", "program": "dft", "energy_above_hull_meV_per_atom": 58, "band_gap_eV": 0.38, "magnetic_order": "antiferromagnetic"}, "notes_on_the_results": {"notes": ["With 1% less and more volume (steps of 0.01 in ln V), and the shape and atoms relaxed, in the same magnetic order, the pressure changes by +0.29 and −0.26 GPa, which is a bulk modulus of 27.3 GPa. Each 1% of volume changes a by 0.66%, b by 0.09% and c by 0.08%, and the angles too.", "The r²SCAN+rVV10 gap changes by −47 meV when squeezed and by +43 meV when stretched, so dE/d ln V is 4.50 eV and dE/dP is −164.5 meV per GPa.", "The least direct gap changes by −53 meV when squeezed and by +50 meV when stretched, so its dE/d ln V is 5.16 eV and its dE/dP is −188.8 meV per GPa.", "The integral of the spin density's size, which is 0.63 μB per atom, changes by −0.22% when squeezed and by +0.22% when stretched, so d ln m/d ln V is 0.22."]}, "run_times": {"this_property": ["r²SCAN+rVV10 relaxation in a fixed cell, 9 runs (12 atoms, 225 k-points, spin-polarised): from 11 s (1 step) to 20 s (3 steps) on 16 vCPUs (AMD EPYC), summing to 2.3 min.", "r²SCAN+rVV10 single point with band energies, 3 runs (12 atoms, 225 k-points, bands at 66 k-points, spin-polarised): 12 to 14 s each on 16 vCPUs (AMD EPYC), summing to 39 s.", "Together these used 48 vCPU-minutes."]}}